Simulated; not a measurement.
{"step": "CH2CHCC* → CHCHCC* + H*", "face": "Mo(110)", "about": "Part of a network of reactions for the thermal atomic layer deposition of Mo on itself. The slab was cut from the crystal at rev-vdW-DF2's lattice (a = 3.149 Å), and is 6.7 Å thick, with its lowest 50% of atoms held. In rev-vdW-DF2's tests of this slab with Cl, CO and an adatom, a finer k-mesh than the energies' moved an energy of adsorption by up to 0.03 eV (1.5%), a wider cell (where the site was the same) by 0.02 eV (0.8%), and more held layers by 0.02 eV (0.9%), where the percentages are of those energies' mean size. ", "method": "Plane-wave PAW DFT in our DFT code. rev-vdW-DF2 made the structures and vibrations, from starts that learned potentials proposed, and r²SCAN+rVV10, optB88-vdW and RPBE are single points on those structures. optB88-vdW is close kin to rev-vdW-DF2, so their agreement shows little, and RPBE has no dispersion, so it binds large fragments too weakly. A star marks what is adsorbed. Each fragment is alone in its cell on a clean face, where a film that grows is crowded and rough. Energies are electronic, with no zero-point energy unless they say so. The slab is Mo64, with its lowest 32 atoms held, in a cell of 1.12 nm² by 22.5 Å, with a dipole correction. Its k-mesh is 2×2 shifted for structures and 3×3 for energies, which are extrapolated from a Gaussian smearing of 0.2 eV. Each energy had a search for lower electronic states. rev-vdW-DF2's also tested for a magnet, and the other methods have spin only where it found one. Wavenumbers are with the slab held still, so by the reduced mass the stretch of a bond to one of its atoms is too low, by up to about half where that atom is much the lighter. Reactants and products are each at their lowest found, and apart, from runs that aren't among those timed here. Atoms count as bonded within 1.22 times the sum of their covalent radii plus 0.1 Å, and hollows of different stacking aren't told apart.", "search": "The learned potential PET-MAD began 18 scans and 40 guesses with the bonds half made, and refined the lowest, which it also tried at 24 other places. Another learned potential climbed from 32 copies of the lowest tops. DFT tried 2 of the lowest paths, and a lower one may exist. Moves between sites and conformers are taken to be faster than the step. One calculator jumped between all these structures, which is the likely cause of any warning on its trajectory's energy.", "known_errors": ["Against 15 barriers of small molecules on Ru, Rh, Ir and NiAl, derived from measurements (three are those of functionals that match molecular beams, one of them RPBE), the mean absolute error was 0.41 eV (46% of the mean size) in rev-vdW-DF2, 0.50 (55%) in r²SCAN+rVV10, 0.35 (39%) in optB88-vdW and 0.16 (18%) in RPBE. On average rev-vdW-DF2 put the 7 from the gas 0.56 eV (77%) too low, the 5 splittings on the surface 0.29 eV (31%) too low and the 3 recombinations 0.28 eV (22%) too high. In rev-vdW-DF2, 29 differences between them of over 0.2 eV (0.87 on average) were 58% off, and 86% had the right sign. So rev-vdW-DF2 missed our pass mark (0.2 eV and 25%, with differences under 50% off and 85% right in sign). RPBE met it. Trends between faces are barely tested. No measured case had a halogen, a precursor or a large ligand, or was on Mo or a silicide.", "A random 162 steps were searched again on PET-MAD alone, about three times as hard and from another seed. In rev-vdW-DF2 its top was over 0.1 eV lower (about 14% of a typical barrier) in 24, and that much higher in 11. Only 10 of the lower ones were converged saddles that lead to the products, and those were at most 0.5 eV lower.", "As a test of the program alone, VASP made r²SCAN+rVV10 single points on the same structures for 1099 steps of smaller fragments without spin. Its barriers differed from our DFT code's by a mean 0.004 eV (0.6% of their mean size), and by at most 0.03."], "outcome": "The top is a saddle that was converged on DFT's forces, with a negative curvature along its mode. DFT relaxations from its two sides gave the structures before and after it. Those could stop at 0.05 eV/Å, so either may be a shelf and no true minimum.", "top_above_the_reactants_eV": {"rev-vdW-DF2": 0.53, "r²SCAN+rVV10": 0.55, "optB88-vdW": 0.57, "RPBE": 0.57, "range": "0.04 eV, 7% of their mean size (0.04 eV without RPBE)"}, "reaction_energy_eV": {"rev-vdW-DF2": -0.33, "r²SCAN+rVV10": -0.38, "optB88-vdW": -0.32, "RPBE": -0.28, "range": "0.10 eV, 31% of their mean size (0.06 eV without RPBE)", "signs": "agree"}, "rates": {"about": "By transition-state theory, at kT/h over the highest in free energy of the top and the two sides, with no tunnelling, diffusion or count of equivalent paths. Where two fragments meet, a constant is per site, and is to be multiplied by both coverages. The adsorbate's atoms vibrate harmonically on a rigid slab, with imaginary modes and those under 50 cm⁻¹ raised to that, which understates the entropy of what is loosely bound.", "°C": [200, 300, 400], "forward": {"rev-vdW-DF2_zero_point_change_to_the_top_eV": -0.15, "rev-vdW-DF2_prefactor_over_the_top_at_300_°C_per_s": "1.2e+13", "log10_rate_constant_per_s": {"rev-vdW-DF2": [9.0, 9.8, 10.3], "r²SCAN+rVV10": [8.7, 9.5, 10.1], "optB88-vdW": [8.5, 9.4, 10.0], "RPBE": [8.5, 9.4, 10.0], "range": [0.5, 0.4, 0.3], "range_without_RPBE": [0.5, 0.4, 0.3]}}, "backward": {"rev-vdW-DF2_zero_point_change_to_the_top_eV": -0.03, "rev-vdW-DF2_prefactor_over_the_top_at_300_°C_per_s": "1.5e+13", "log10_rate_constant_per_s": {"rev-vdW-DF2": [4.3, 5.9, 7.0], "r²SCAN+rVV10": [3.5, 5.2, 6.5], "optB88-vdW": [3.9, 5.6, 6.8], "RPBE": [4.3, 5.9, 7.0], "range": [0.8, 0.7, 0.5], "range_without_RPBE": [0.8, 0.7, 0.5]}}}, "in_rev-vdW-DF2": {"apart": {"CH2CHCC*": "C to 3 Mo (×3); C to 1 Mo; H to 1 Mo", "CHCHCC*": "C to 3 Mo (×3); C to 1 Mo", "H*": "H to 3 Mo"}, "along_the_path": {"before": {"eV_against_the_top_on_the_structures_mesh": -0.52, "parting_C5–H6_Å": 1.15, "bonded": "C to 3 Mo (×3); C to 1 Mo; H to 1 Mo"}, "top": {"eV_against_the_top_on_the_structures_mesh": 0.0, "parting_C5–H6_Å": 1.62, "bonded": "C to 3 Mo (×3); C to 1 Mo; H to 1 Mo"}, "after": {"eV_against_the_top_on_the_structures_mesh": -0.82, "parting_C5–H6_Å": 2.75, "bonded": "C to 3 Mo (×3); C to 1 Mo; H to 3 Mo"}}, "at_the_top": {"bonds_to_the_slab_Å": {"C1–Mo(s)": [2.04, 2.2, 2.21], "C2–Mo(s)": [2.19, 2.23, 2.49], "C3–Mo(s)": [2.26], "C5–Mo(s)": [2.25, 2.32, 2.44], "H6–Mo(s)": [1.79]}, "own_bonds_Å": {"C1–C2": 1.38, "C2–C3": 1.43, "C3–H4": 1.09, "C3–C5": 1.45, "C5–H7": 1.12}, "bader_charge_e": -1.88, "bader_charges_e": {"C1": -0.71, "C2": -0.53, "C3": -0.08, "H4": 0.07, "C5": -0.5, "H6": -0.16, "H7": 0.04}, "work_function_eV": {"clean": 4.84, "with_it": 4.61}, "d_band_centre_of_the_bonded_atoms_when_clean_eV": -0.21, "largest_move_of_a_slab_atom_Å": 0.17, "wavenumbers_cm-1": "1010i 197 228 305 347 381 394 414 491 552 626 715 806 866 1032 1118 1244 1456 1683 2800 3045", "structure_Å": "C1 0.00 0.00 1.38; C2 0.95 -1.00 1.54; C3 1.81 -1.91 2.22; H4 2.43 -1.62 3.08; C5 1.84 -3.26 1.69; H6 0.24 -3.52 1.69; H7 2.49 -3.94 2.30; Mo(s) -0.47 -1.67 0.01; Mo(s) -1.32 0.96 0.14; Mo(s) 1.48 0.91 0.04; Mo(s) 2.44 -1.71 0.06; Mo(s) 0.60 -4.22 0.08; Mo(s) 3.35 -4.29 0.07"}}, "run_times": ["a search for a fragment's poses with the learned potential PET-MAD (71 atoms): 126 s on 16 vCPUs (AMD EPYC).", "a search for a step's saddles with the learned potential PET-MAD (71 atoms): 406 s on 16 vCPUs (AMD EPYC).", "rev-vdW-DF2 search for a saddle and its ends in our DFT code, with the learned potential PET-MAD choosing the steps (71 atoms): 445 s on 16 vCPUs (AMD EPYC).", "rev-vdW-DF2 relaxation of a slab in our DFT code (64 atoms): 29 s on 16 vCPUs (AMD EPYC).", "rev-vdW-DF2 single point on a slab in our DFT code, with a search for lower electronic states, 3 runs (64 to 71 atoms): 19 to 244 s each on 16 vCPUs (AMD EPYC).", "r²SCAN+rVV10 single point on a slab in our DFT code, with a search for lower electronic states, 2 runs (64 to 71 atoms): 107 to 123 s each on 16 vCPUs (AMD EPYC).", "optB88-vdW single point on a slab in our DFT code, with a search for lower electronic states, 2 runs (64 to 71 atoms): 36 to 37 s each on 16 vCPUs (AMD EPYC).", "RPBE single point on a slab in our DFT code, with a search for lower electronic states, 2 runs (64 to 71 atoms): 32 to 33 s each on 16 vCPUs (AMD EPYC).", "searches for saddles and their ends with a learned potential, and not DFT (71 atoms): 18 s on one shared H100.", "rev-vdW-DF2 force constants of an adsorbate by finite differences in our DFT code, 2 runs (71 atoms): 219 to 324 s each on 16 vCPUs (AMD EPYC)."]}